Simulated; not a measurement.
{"property": "adsorption energy", "adsorbate": "AlHMe2", "adsorbate_name": "hydridodimethylaluminium", "adsorbate_formula": "C2H7Al", "surface": "bare RuAl(110)", "series": ["Adsorption of compounds of Al on bare RuAl(110), changing the ligands", "Adsorption of AlHMe2 on bare silicides and aluminides, changing the compound"], "definition": "The energy of the slab with one adsorbate, less those of the relaxed clean slab and the free adsorbate, so that a negative one means binding. It has no zero-point, thermal or spin–orbit term.", "method": "Plane-wave PAW DFT, with a dipole correction and Gaussian smearing of 0.2 eV, extrapolated to none. r²SCAN+rVV10 relaxed the slabs at a cutoff of 570 eV with a shifted 2×2 mesh, and their energies are single points with a Γ-centred 3×3 mesh. rev-vdW-DF2 and vdW-DF2 each relaxed the lowest structure and its references again, with no search of its own (so a looser form may be lower in it) and with the slab scaled to its own lattice, at 510 eV (570 for vdW-DF2). The free adsorbate is in a box, at Γ with 0.01 eV of smearing, relaxed from a conformer that the learned potential OrbMol chose. The DFT code's cutoffs are the middle of a smooth edge, and its single points have its search for lower electronic states. The slab's runs have no spin, though r²SCAN+rVV10 would lower the clean one's free energy at this smearing by 0.04 eV by making it magnetic, which is probably an artefact.", "slab": "The slab was cut from the bulk crystal, with 4 atomic layers. The lowest 2 are held at the bulk's places. Its cell has 32 Ru and 32 Al, and one adsorbate on one side, which is 1.00 per nm².", "search": "The learned potential PET-MAD with D3 and another learned potential proposed poses from 240 starts and 48 further moves. DFT took a few steps in 12 trials, and went on to relax 4. The search was for the whole molecule, and didn't look for its reactions, whose products may lie much lower. Starts were put in contact, so a barrier may lie between the gas and a structure here.", "known_errors": "Against 16 measured energies of NH₃ and small organic molecules on Cu, Ag, Au and Pt, r²SCAN+rVV10 failed our check. It missed them by 0.22 eV on average (31% of their mean), always binding too strongly, and changes between like cases by 0.22 eV (42%). The other methods' errors in the energies were 11% in rev-vdW-DF2, 34% in vdW-DF2 and 55% in RPBE (4 cases). None of those adsorbates had Al. Against the RPA on its own structures, on Cu, Ru, Mo and TiN, r²SCAN+rVV10 bound molecules more strongly by 0.42 eV on average (44%, in 38 cases), and atoms and radicals by 0.45 eV (12%, in 17). rev-vdW-DF2 did so by 21% and 13%. In 70 random cases, two searches that were at least as thorough as this one differed by over 0.05 eV in five (by up to 1.2 eV, or about 50%), and in a sixth only one of them found a minimum with the molecule whole. So a lower structure is missed in a few per cent or more. In 25 cases, 1.3 to 2 times the area moved the energy by 0.02 eV on average (1%), and 0.19 at most. On ten metallic faces two more held layers moved CO's and O's energies by 0.06 eV on average (2%), and by 0.13 at most.", "notes": ["The energies count from a single molecule, but its vapour can be largely dimers or larger clusters, from which it would bind less strongly."], "doubts": ["Some of these results are doubtful; see the notes after them."], "adsorption_energy_eV": {"r²SCAN+rVV10": -2.87, "rev-vdW-DF2": -2.6, "vdW-DF2": -1.76}, "agreement": "The 3 functionals agree on the sign. They span 1.11 eV, or 39% of r²SCAN+rVV10's value.", "lower_product_from_another_start": {"about": "So in r²SCAN+rVV10 the whole adsorbate is at best metastable. The barrier to this wasn't calculated and may be high, and other products may lie lower.", "binding": "It is split into C2H6Al (bonded to the surface's Ru) and H (bonded to the surface's Ru). Within the adsorbate 1 Al–H bond opened.", "energy_from_the_same_zero_eV": {"r²SCAN+rVV10": -3.36, "rev-vdW-DF2": null, "vdW-DF2": -1.71}, "why_null": {"rev-vdW-DF2": "It didn't keep this form in that functional. It is split into CH3Al (bonded to the surface's Ru), H (bonded to the surface's Ru) and CH3 (bonded to the surface's Ru). Within the adsorbate 1 Al–H and 1 Al–C bonds opened."}}, "in_r²SCAN+rVV10": {"geometry": {"about": "A bond here is a distance within 0.4 Å of the sum of two covalent radii, or 0.3 Å with H.", "binding": "Its Al is bonded to 2 Ru of the surface; 1 of its H is bonded to 1 Ru of the surface.", "bonds_to_the_surface": {"adsorbate Al (which had bonds to 2 C and 1 H) to surface Ru": {"ang": [2.56, 2.7], "bond_index_ICOBI": [0.33, 0.3]}, "adsorbate H (which had bonds to 1 Al) to surface Ru": {"ang": [1.66], "bond_index_ICOBI": [0.42]}}, "height_of_its_lowest_Al_over_the_outermost_Al_and_Ru_ang": 2.17, "its_most_changed_bonds_free_and_adsorbed_ang": {"Al–H": [[1.591, 1.92]], "Al–C": [[1.948, 1.984], [1.948, 1.983]]}, "angles_free_and_adsorbed_deg": {"at its bonded Al": [[118.6, 119.0, 122.4], [106.9, 107.0, 112.1]]}, "largest_move_in_the_slab_but_for_H_ang": {"Ru": 0.11}, "shortest_distance_to_its_periodic_images_ang": 6.11}, "parts_of_the_energy_eV": {"straining_the_slab": 0.06, "straining_the_adsorbate": 1.2, "between_its_periodic_images_without_the_slab": -0.01, "joining_the_two_in_those_shapes": -4.12}, "rVV10's_term_within_the_whole_eV": -0.35, "bader_charges_e": {"net_on_the_adsorbate's_atoms": 0.3, "at_its_closest_bonds_before_and_after": {"adsorbate H (which had bonds to 1 Al)": [-0.77, -0.41], "adsorbate Al (which had bonds to 2 C and 1 H)": [2.32, 2.24], "surface Ru": [-1.84, -2.02]}}, "dipole_of_the_free_adsorbate_debye": 0.69, "work_function_clean_and_covered_eV": [4.82, 4.92], "d_band_centre_of_the_clean_site_from_the_fermi_level_eV": {"Ru": -0.92}, "other_relaxed_structures": [{"binding": "Its Al is bonded to 1 Al and 2 Ru of the surface; 2 of its C are each bonded to 1 Ru of the surface.", "closest_bonds": ["adsorbate Al (which had bonds to 2 C and 1 H) to surface Ru, 2.55 Å", "adsorbate Al (which had bonds to 2 C and 1 H) to surface Ru, 2.56 Å"], "energy_from_the_same_zero_eV": -2.18}], "structure": {"about": "In Å, from the slab's nearest atom, with z along the outward normal.", "cell_ang": [[11.907, 0.0, 0.0], [-5.954, 8.42, 0.0], [0.0, 0.0, 27.0]], "adsorbate": ["Al 1.49 -0.03 2.09", "H -0.37 0.04 1.62", "C 1.76 -1.69 3.14", "H 1.19 -1.60 4.08", "H 2.81 -1.80 3.41", "H 1.44 -2.62 2.66", "C 1.88 1.60 3.14", "H 2.95 1.68 3.36", "H 1.58 2.55 2.68", "H 1.36 1.52 4.10"], "nearest_atoms_of_the_slab": ["Ru 0.00 0.00 0.00", "Ru 3.10 -0.01 -0.08", "Al 1.55 -2.07 -0.09", "Al 1.56 2.06 -0.09", "Al -1.43 2.12 -0.08", "Al -1.44 -2.12 -0.08", "Ru -2.94 0.00 -0.10", "Ru 0.08 -4.20 -0.11", "Ru 3.02 4.21 -0.09", "Ru 3.02 -4.21 -0.09", "Ru 0.09 4.20 -0.11", "Al 4.54 2.14 -0.09"]}}, "as_the_other_functionals_relaxed_it": {"rev-vdW-DF2": {"lattice_longer_by_percent": 0.5, "binding": "1 of its H is bonded to 1 Ru of the surface; its Al is bonded to 2 Ru of the surface.", "bond_from_its_H_to_Ru_ang": 1.68}, "vdW-DF2": {"lattice_longer_by_percent": 2.7, "binding": "1 of its H is bonded to 1 Ru of the surface; its Al is bonded to 2 Ru of the surface.", "bond_from_its_H_to_Ru_ang": 1.72}}, "orbital_levels_from_the_vacuum_eV": {"about": "An empty level within 1.2 eV of the vacuum is left out.", "r²SCAN+rVV10": {"free_adsorbate": {"highest_filled": -6.74, "lowest_empty": -1.21}}}, "notes_on_the_results": {"doubts": ["It counts as whole, but has 1 Al–H bond stretched by over 18%, and so has gone part of the way to a reaction."]}, "runs_below": "They are those on the slab with its adsorbate, and any that ran out of memory. The references' had like inputs, and are left out with their warnings. The first steps were stopped after six on purpose, which the DFT code can call a failure.", "run_times": ["relaxations with a learned potential, and not DFT (74 atoms): 44 s on one shared H100.", "search for poses with the learned potential PET-MAD-S 1.6.0 and D3 (74 atoms): 1,053 s on 16 vCPUs (AMD EPYC).", "r²SCAN+rVV10 first steps from several poses in the DFT code, 4 runs (74 atoms): 293 to 590 s each on 8 vCPUs (AMD EPYC).", "r²SCAN+rVV10 relaxation, 2 runs (74 atoms): 51 to 204 s each on 8 vCPUs (AMD EPYC).", "r²SCAN+rVV10 single point, 3 runs (74 atoms): 313 to 572 s each on 8 vCPUs (AMD EPYC).", "rev-vdW-DF2 relaxation, 2 runs (74 atoms): 90 to 342 s each on 8 vCPUs (AMD EPYC).", "rev-vdW-DF2 single point, 2 runs (74 atoms): 77 to 84 s each on 8 vCPUs (AMD EPYC).", "vdW-DF2 relaxation, 2 runs (74 atoms): 290 to 333 s each on 8 vCPUs (AMD EPYC).", "vdW-DF2 single point, 2 runs (74 atoms): 87 to 94 s each on 8 vCPUs (AMD EPYC)."]}